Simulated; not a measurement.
{"formula": "K3Na2BiF9", "space_group": "P-3m1", "property": "orbital make-up of the electronic states", "method": {"name": "r²SCAN, with Löwdin's projections of the states", "program": "our DFT code", "known_error": "In our tests on 61 crystals, our DFT code and VASP agreed within 0.05 eV on a centre and 1 point on a share nine times in ten, but another choice of orbitals often changes a share by 10 to 60% of itself, and typically moves a centre by 0.1 eV, or by 0.3 for an early metal's d and 0.7 for a metal's p."}, "notes": ["Our DFT code projects the states on free atoms' orbitals, made orthogonal by Löwdin's method, and our own script averages over energy, so counts and shares are approximate.", "A shell's centre is the mean energy of the middle 80% of its filled states, over all its element's atoms, and its marks are the means around their 10% and 90% points. Its count includes its share of the bonds, so a formally empty shell has one too.", "What a shell has below the lowest energy that is counted, as in the 2s bands of N, O and F, is left out, so its count can be short.", "Energies are from the valence-band top, and states are counted down to −12 eV, or −17 for K 3p and Bi 6s. A shell may have gaps between its marks, so its centre is a mean and needn't be a level. Weight in a distant band can pull a mark far out, and the centre too.", "The shares of the highest filled and the lowest empty state are means over any states that are degenerate with them. Those within 0.3 eV can differ, since a flatter band nearby can outweigh that state.", "The rest of the states lies in shells that aren't named, such as most elements' outer s, or in no orbital, as between the atoms. Most metals' empty p shells aren't projected on, so their neighbours' counts and shares take in part of that weight.", "These states are calculated without spin–orbit coupling, which would split Bi 6p.", "The remaining notes are on the crystal's structure and ground state.", "r²SCAN can choose the wrong magnetic order, or give one to a crystal that really has none."], "caution": "The crystal's structure or ground state is in some doubt; see the notes after the results.", "structure": {"cell": {"a": 6.105, "c": 7.897}, "sites": [["K", "1a", 0, 0, 0], ["K", "2d", "1/3", "2/3", 0.2368], ["Na", "2d", "1/3", "2/3", 0.8378], ["Bi", "1b", 0, 0, 0.5], ["F", "3e", 0.5, 0, 0], ["F", "6i", 0.1602, 0.8398, 0.6633]], "relaxed_in": "r²SCAN", "starting_structure": "a calculated one from the Alexandria database"}, "values": {"filled_shells": {"K 3p": {"electrons_per_atom": 6.0, "centre_eV": -11.01, "lower_mark_eV": -11.3, "upper_mark_eV": -10.9}, "Bi 6s": {"electrons_per_atom": 1.5, "centre_eV": -8.18, "lower_mark_eV": -9.9, "upper_mark_eV": 0.0}, "Bi 6p": {"electrons_per_atom": 0.9, "centre_eV": -5.03, "lower_mark_eV": -5.3, "upper_mark_eV": -4.4}, "F 2p": {"electrons_per_atom": 5.7, "centre_eV": -2.5, "lower_mark_eV": -4.5, "upper_mark_eV": -0.6}}, "shares_within_0.3_eV_of_the_valence_band_top_percent": {"F 2p": 86, "Bi 6s": 12, "the rest": 2}, "shares_within_0.3_eV_of_the_conduction_band_bottom_percent": {"F 2p": 64, "Bi 6s": 32, "the rest": 4}, "shares_of_the_highest_filled_state_percent": {"F 2p": 65, "Bi 6s": 32, "the rest": 2}, "shares_of_the_lowest_empty_state_percent": {"F 2p": 62, "Bi 6s": 32, "the rest": 5}}, "ground_state": {"method": "r²SCAN", "program": "our DFT code", "energy_above_hull_meV_per_atom": 82, "magnetic_order": "antiferromagnetic"}, "notes_on_the_results": {"notes": ["The highest energy at which K 3p holds most of the states is −10.78 eV, and the next band begins 0.85 eV above that.", "The remaining notes are on the crystal's structure and ground state.", "Each spin is spread over several atoms or lies between them. The spin density's absolute value adds up to 1.09 μB per formula unit, and the moments within atomic spheres, without their signs, to 0.85. The state that counts as parallel spins has a net moment of 1.00 μB per formula unit.", "Where a spin is spread over several atoms, as here, the gap in r²SCAN was typically about half of HSE06's in our tests.", "By the formula's charges, its Bi has a partly filled s shell, so in the real crystal those ions may split into two valences, and have no moments. In our tests the lowest forms of BaBiO₃, SrBiO₃ and BiO₂ had two Bi sites and no moments."]}, "run_times": {"this_property": ["Our DFT code, r²SCAN single point with density of states (30 atoms, 6×6×6 k-mesh, 11×11×11 k-mesh for the density of states, spin-polarised): 12 min on 16 vCPUs (Intel Xeon)."]}}